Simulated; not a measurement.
{"formula": "YRuIn2", "space_group": "Cmcm", "property": "orbital make-up of the electronic states", "method": {"name": "r²SCAN, with Löwdin's projections of the states", "program": "our DFT code", "known_error": "In our tests on 61 crystals, our DFT code and VASP agreed within 0.05 eV on a centre and 1 point on a share nine times in ten, but another choice of orbitals often changes a share by 10 to 60% of itself, and typically moves a centre by 0.1 eV, or by 0.3 for an early metal's d and 0.7 for a metal's p."}, "notes": ["Our DFT code projects the states on free atoms' orbitals, made orthogonal by Löwdin's method, and our own script averages over energy, so counts and shares are approximate.", "A shell's centre is the mean energy of the middle 80% of its filled states, over all its element's atoms, and its marks are the means around their 10% and 90% points. Its count includes its share of the bonds, so a formally empty shell has one too.", "Energies are from the Fermi level, and states are counted down to −12 eV, or −17 for Y 4d, In 5s and In 5p. A shell may have gaps between its marks, so its centre is a mean and needn't be a level. Weight in a distant band can pull a mark far out, and the centre too.", "Densities of states are of both spins, and are converged to about 5%, except beside narrow peaks and in dips. Those at the Fermi level are averaged over about 0.1 eV, so beside a steep edge they take in its tail.", "The rest of the states lies in shells that aren't named, such as most elements' outer s, or in no orbital, as between the atoms. Most metals' empty p shells aren't projected on, so their neighbours' counts and shares take in part of that weight.", "The d shell of Y is wide enough to take in part of the neighbours' states, so its weight in the filled states and at the Fermi level can be too high.", "These states are calculated without spin–orbit coupling, which would split In 5p."], "structure": {"cell": {"a": 4.042, "b": 10.077, "c": 8.545}, "sites": [["Y", "4c", 0, 0.0701, 0.25], ["Ru", "4c", 0, 0.7798, 0.25], ["In", "8f", 0, 0.3538, 0.046]], "relaxed_in": "r²SCAN", "starting_structure": "a calculated one from the Alexandria database"}, "values": {"filled_shells": {"Y 4d": {"electrons_per_atom": 2.0, "centre_eV": -2.4, "lower_mark_eV": -5.9, "upper_mark_eV": -0.5}, "Ru 4d": {"electrons_per_atom": 7.6, "centre_eV": -1.72, "lower_mark_eV": -3.4, "upper_mark_eV": -0.6}, "In 5s": {"electrons_per_atom": 1.1, "centre_eV": -6.04, "lower_mark_eV": -8.2, "upper_mark_eV": -2.2}, "In 5p": {"electrons_per_atom": 2.1, "centre_eV": -2.93, "lower_mark_eV": -6.6, "upper_mark_eV": -0.6}}, "states_at_the_fermi_level_per_eV_per_atom": 0.45, "mean_states_per_eV_per_atom_in_ranges_from_the_fermi_level": {"−1.5 to 0 eV": 0.86, "−0.3 to 0 eV": 0.44, "0 to 0.3 eV": 0.51, "0 to 1.5 eV": 0.46}, "shares_at_the_fermi_level_percent": {"Ru 4d": 37, "In 5p": 32, "Y 4d": 20, "In 5s": 5, "the rest": 6}, "states_at_the_fermi_level_per_eV_per_atom_of_its_element": {"Y 4d": 0.35, "Ru 4d": 0.66, "In 5s": 0.046, "In 5p": 0.28}}, "ground_state": {"method": "r²SCAN", "program": "our DFT code", "energy_above_hull_meV_per_atom": 29, "magnetic_order": "none"}, "notes_on_the_results": {"notes": ["Within 1.5 eV of the Fermi level the density of states, per eV and atom and averaged over about 0.1 eV, is highest (1.40) at −1.30 eV. It stays above half of that from −2.58 to −1.02 eV, which reaches beyond those 1.5 eV. Within 1.5 eV of the Fermi level it is lowest (0.23) at +1.45 eV."]}, "run_times": {"this_property": ["Our DFT code, r²SCAN single point with density of states (8 atoms, 400 k-points, 2,592-point k-mesh for the density of states): 30 s on 16 vCPUs (AMD EPYC)."]}}